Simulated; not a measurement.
{"material": "amorphous Zr₀.₇Ti₀.₃O₁.₇₁N₀.₁₉ on 4H-SiC", "family": "amorphous insulators on GaN and silicon carbide", "design": {"channel": "4H-SiC", "host": "Zr", "guest": "Ti", "share": 0.3, "nitrogen": 0.1}, "what": "band alignment of amorphous Zr₀.₇Ti₀.₃O₁.₇₁N₀.₁₉ on 4H-SiC(0001)", "method": "The line-up is the mean of 10 stacks in r²SCAN, and the insulator's edges are the median of 6 vibrating cells in dielectric-dependent PBE0. All were quenched with the learned potential PET-MAD. The channel's edges are HSE06's, with spin–orbit coupling. The code is our DFT code, but for the channel's lattice and spin–orbit shift and the permittivity, which are VASP's. The interfaces are abrupt, with no interlayer. A stack has a gap if r²SCAN gives it over 0.3 eV at its one k-point. The others are averaged in, and the barriers are unsound if they are the majority. The optical permittivity is from r²SCAN in VASP.", "check_against_measurements": {"summary": "Barriers for holes were compared with 18 photoemission values from three groups, mostly of simple oxides on GaN. A change of insulator within one group's values was 0.63 eV off, against 1.03 eV for predicting no change, but among the metal oxides alone it was hardly better than predicting no change. Barriers for electrons failed the same check (1.6 eV off, no better than no change), and oxynitrides, the interface's own dipole and the other properties are unchecked.", "properties": {"barrier for holes": {"bar": "missed, with an error in a change of 0.63 eV, where 0.5 was allowed and predicting no change gives 1.03", "least_change_taken_as_resolved": "0.65 eV"}}, "failed": {"barrier for electrons": "an error in a change of 1.63 eV, against a bar of 0.50 and 1.60 for predicting no change"}}, "known_limit": "Against 12 measured cases on GaN and SiC, ten of this method's conduction edges were within about 0.8 eV, as often high as low. MgO's was about 3 eV too low, and that of an oxide of Al and Ti 1.5 eV too high. So a change in the barrier for electrons between insulators was no better than predicting none.", "caveats": ["By our own rule, a cell is partly crystallised if its cations' strongest Bragg peak is over half a perfect crystal's. Glassy ones have 0.15 to 0.4 of it, and some lie between.", "The hybrid's gaps of these glasses can miss those of real films by about 2 eV either way. Silica's is 9.9 eV against a measured 8.9 (Afanas'ev and Stesmans, 2000), and MgO's barriers on GaN are 2.3 eV for holes and 0.1 for electrons, against a measured 1.2 and 2.8 (Supardan and colleagues, 2019)."], "percent_of_stacks_with_a_gap": 100.0, "channel_gap_ev": 3.137, "values": {"electron_barrier_ev": -0.181, "hole_barrier_ev": 1.497, "insulator_gap_ev": 4.453, "density_g_cm3": 4.843, "optical_permittivity": 4.978}, "standard_errors_of_sampling": {"electron_barrier_ev": 0.099, "hole_barrier_ev": 0.112, "insulator_gap_ev": 0.076, "density_g_cm3": 0.035, "optical_permittivity": 0.062}, "partly_crystallised_but_counted_with_the_rest": {"stacks": "0 of 10", "cells_of_the_glass": "0 of 6"}, "definitions": "The barrier for holes is the channel's valence edge less the insulator's, and that for electrons is the insulator's conduction edge less the channel's. By our own rule, the glass's valence edge passes over one filled level for every 20 anions, which in oxides usually puts it 0.2 to 0.7 eV under the highest, and with nitrogen can put it further. Its conduction edge passes over up to as many empty levels that are spread over fewer than ten atoms.", "run_times": ["r²SCAN and HSE06 on the channel's crystal in our DFT code (8 atoms): 8 s on 16 vCPUs (Intel Xeon).", "melt, quench and vibrations of the glass with PET-MAD, 6 runs (99 atoms): 1,753 to 3,005 s each on 4 vCPUs (AMD EPYC).", "r²SCAN relaxation of the glass in our DFT code, 6 runs (99 atoms): 328 to 1,678 s each on 16 vCPUs (Intel Xeon).", "levels of the glass in our DFT code, once with HSE06 and twice with dielectric-dependent PBE0, 6 runs (99 atoms): 212 to 726 s each on 16 vCPUs (AMD EPYC, Intel Xeon).", "melt and quench of the insulator on the channel with PET-MAD, 10 runs (275 atoms): 1,166 to 2,054 s each on 16 vCPUs (AMD EPYC, Intel Xeon).", "r²SCAN relaxation of the stack in our DFT code, 10 runs (371 atoms): 227 to 469 s each on 16 vCPUs (AMD EPYC, Intel Xeon)."]}